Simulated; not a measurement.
{"material": "amorphous SiO₂/largely crystalline HfO₂ with an oxide layer of 50% B and 50% Sr", "family": "dipole layers between amorphous silica and largely crystalline hafnia", "design": {"dopant": "B", "codopant": "Sr", "share": 50}, "added_cations_1e14_per_cm2": {"B": 3.63, "Sr": 3.63}, "method": "Learned potentials made this structure. NEP89 quenched the two films, and PET-MAD relaxed them, and then, with every mass set to 25 u, melted the middle of the stack at 5000 K, held it at 3200 K for 4.5 ps, cooled it to 1400 K in 9 ps and then to 100 K, and relaxed it. r²SCAN at 500 eV (PAW, Γ point, dipole correction) then relaxed it for up to 12 steps, towards 0.12 eV/Å. Atoms tagged 0 stayed where the potentials put them, and those tagged 2 moved as one body. The undoped stacks' and crystalline oxides' values were calculated beforehand in the DFT code, with the same PAW files. A threshold shift is the vacuum step of a blank, which is the same stack with a layer of HfO₂, less this stack's.", "check_against_measurements": "This method missed its check: for six elements, differences between mean shifts were 0.32 V off, where 0.25 was allowed and predicting no change gives 0.44. That supports a large change's direction, and not its size. The other quantities are unchecked. No measured shift was compared for B. Measured with Sr alone, in other stacks: the most negative of five caps of unknown dose (Kirsch et al., Applied Physics Letters, 2008), whose shifts were 0.25 to 0.6 V in size (Sivasubramani et al., VLSI Symposium 2007).", "limits": "There is no silicon channel, gate metal or fixed charge, and the layer was put at the interface by hand. The potentials have no explicit long-range electrostatics. PET-MAD's energies favour large dipoles more than r²SCAN's do, so it probably exaggerates differences between layers. The slab's free faces can set its gap. The melt's height is fixed by an assumed volume for each oxide, which the added thickness mostly repeats.", "note": "This is one small glass. Its step scatters from glass to glass by 0.6 to 1.2 V, depending on the layer, so only the mean of many is a prediction. A state's shares are as the DFT code divides it among the atoms, and another division would give other shares.", "zero_of_the_shifts": "The blank only adds HfO₂ to HfO₂, which should shift nothing, yet its vacuum step lies 0.26 ± 0.05 V from that of the stack with no layer, for an unknown cause. So the zero of these shifts is unsure by about that much, and those from the blank were mostly more negative than the measured ones.", "threshold_shift_of_all_cells_V": {"mean": -0.779, "standard_error": 0.09, "cells": 127, "mean_from_the_stack_with_no_layer": -0.516}, "r2SCAN": {"vacuum_step_hafnia_less_silica_eV": -1.34, "slab_gap_eV": 3.725, "highest_filled_state_shares": {"O": 0.94, "Si": 0.0, "Hf": 0.05, "Sr": 0.0, "B": 0.0}, "lowest_empty_state_shares": {"O": 0.45, "Si": 0.0, "Hf": 0.53, "Sr": 0.02, "B": 0.0}, "threshold_shift_V": -1.046, "largest_force_left_eV_per_angstrom": 0.098, "dopants": {"B": {"effective_coordination_number": 2.94, "oxygen_bond_angstrom": 1.365, "share_of_its_oxygens_on_Si": 0.42, "share_of_its_oxygens_on_Hf": 0.5}, "Sr": {"effective_coordination_number": 5.95, "oxygen_bond_angstrom": 2.55, "share_of_its_oxygens_on_Si": 0.48, "share_of_its_oxygens_on_Hf": 0.52}}, "Si_O_Si_bridges": 43, "oxygens_on_one_Si": 10, "O_O_bonds": 0}, "structure_from_the_learned_potentials": {"cell_angstrom": [10.5, 10.5, 29.0], "elements": "O Si Si Si O O O Si O O O Si Si O Si O Si Si Si O Si O O Si O O O Si Si O O O O O Si O O Si O O Si O O O O Si O O Si O O O O Si O Si O O O Si Si O O Si O O O O O O O O Hf O O Hf O O O O Hf O O Hf Hf O Hf O O O Hf O Hf O O O O O Hf O Hf O O O Hf O O Hf O O Hf Hf O O Hf O O O O Hf Hf O O O O Hf O Hf O O Hf O O O Hf O O O Hf O Hf O O Hf Sr O O Sr Sr O O O O B B B O B O O O Sr", "tags": "111000111110010001101110010110011100010110000011001010110000011100100001212122111212211222111112212121112212111121222211221111222212112222221121111111111111111111", "positions_angstrom": [[3.413, 3.143, 12.268], [4.437, 4.199, 11.556], [6.427, 7.313, 9.209], [1.159, 3.825, 5.99], [6.919, 7.622, 6.006], [6.469, 1.469, 6.227], [10.434, 4.074, 9.892], [10.294, 4.276, 11.474], [9.582, 0.1, 12.956], [7.692, 0.207, 11.019], [3.456, 8.127, 12.808], [8.874, 3.632, 6.315], [10.361, 4.846, 8.49], [4.522, 10.407, 13.834], [3.841, 4.795, 5.794], [1.033, 4.197, 7.576], [7.846, 0.888, 6.904], [7.053, 1.13, 9.82], [4.727, 9.905, 9.851], [4.77, 3.497, 5.395], [7.478, 3.406, 11.575], [10.008, 1.243, 10.534], [4.033, 5.591, 12.36], [8.081, 8.376, 6.889], [1.217, 0.791, 8.226], [0.522, 5.637, 11.911], [1.856, 8.238, 7.407], [3.369, 6.617, 13.424], [0.965, 0.807, 9.843], [8.982, 2.022, 6.609], [10.392, 9.069, 8.859], [5.996, 3.915, 12.007], [5.522, 8.522, 9.865], [8.678, 4.521, 11.735], [2.26, 1.358, 7.124], [3.602, 4.779, 7.393], [3.718, 9.927, 8.617], [8.933, 0.961, 11.751], [2.317, 4.683, 5.201], [7.33, 2.706, 10.121], [3.093, 0.537, 14.288], [7.567, 8.204, 8.449], [1.594, 2.268, 5.975], [10.159, 4.002, 5.364], [4.715, 6.122, 5.472], [6.066, 3.047, 6.278], [9.039, 8.778, 14.354], [5.498, 0.823, 9.699], [0.318, 7.854, 7.883], [0.245, 6.421, 8.656], [10.007, 8.273, 11.144], [8.157, 9.908, 6.348], [2.126, 0.989, 13.026], [4.162, 3.597, 8.335], [0.65, 3.118, 12.271], [4.694, 9.226, 12.667], [7.372, 3.883, 5.753], [3.384, 2.216, 7.936], [7.768, 0.681, 8.49], [3.17, 9.232, 7.241], [5.41, 7.195, 6.482], [4.19, 4.06, 9.938], [6.921, 6.348, 10.335], [2.061, 2.298, 12.035], [5.585, 6.609, 7.997], [2.811, 0.039, 6.347], [2.055, 1.806, 10.499], [9.612, 7.793, 6.762], [8.996, 4.578, 7.638], [4.389, 8.449, 6.55], [5.712, 3.369, 7.85], [4.154, 10.008, 11.356], [4.259, 10.464, 23.37], [3.758, 1.942, 18.019], [5.731, 10.465, 21.985], [3.011, 0.211, 19.73], [2.966, 8.722, 23.742], [8.251, 6.964, 21.791], [8.92, 2.53, 18.157], [10.007, 8.327, 20.042], [5.726, 1.554, 18.667], [8.255, 3.464, 21.792], [9.659, 6.978, 18.011], [4.259, 3.465, 23.373], [6.843, 5.218, 22.277], [7.495, 7.098, 16.162], [10.384, 3.812, 17.556], [5.726, 6.966, 21.983], [0.16, 1.714, 23.793], [0.16, 8.716, 23.796], [0.513, 8.642, 18.382], [0.161, 1.993, 16.448], [2.097, 1.602, 16.939], [7.079, 1.733, 20.174], [1.827, 5.221, 20.194], [3.006, 10.466, 21.784], [5.407, 8.714, 23.798], [2.13, 8.772, 20.058], [9.511, 3.464, 23.373], [6.402, 3.43, 18.32], [1.593, 5.219, 22.271], [1.748, 1.746, 20.115], [1.744, 6.507, 13.686], [4.367, 1.804, 20.273], [1.596, 1.717, 22.27], [0.475, 6.968, 21.98], [9.763, 4.58, 19.371], [6.846, 1.715, 22.278], [6.885, 0.59, 17.309], [3.172, 1.762, 15.293], [7.934, 3.487, 19.645], [9.418, 6.946, 15.883], [5.731, 3.466, 21.986], [1.82, 3.464, 17.878], [1.595, 8.717, 22.268], [0.48, 10.466, 21.979], [0.158, 5.216, 23.796], [5.404, 5.216, 23.799], [8.365, 0.466, 14.987], [3.078, 3.381, 19.631], [9.509, 6.966, 23.373], [8.257, 10.459, 21.792], [1.934, 10.316, 17.92], [0.695, 8.036, 16.157], [9.642, 9.873, 17.644], [2.71, 8.063, 16.122], [3.004, 3.467, 21.789], [9.514, 10.463, 23.372], [8.217, 5.218, 23.746], [8.22, 1.717, 23.748], [3.134, 6.702, 19.671], [2.964, 5.221, 23.742], [4.831, 10.025, 18.947], [7.39, 5.474, 19.977], [6.844, 8.715, 22.276], [2.999, 6.975, 21.787], [0.478, 3.468, 21.98], [2.967, 1.718, 23.741], [4.256, 6.967, 23.371], [5.408, 1.715, 23.799], [9.277, 6.495, 19.915], [4.482, 8.764, 16.943], [8.217, 8.715, 23.749], [8.829, 0.906, 16.909], [8.042, 7.268, 12.155], [9.892, 6.396, 13.857], [4.91, 7.664, 19.013], [0.945, 9.005, 12.992], [6.046, 5.798, 17.765], [3.826, 6.76, 14.982], [1.182, 9.851, 10.585], [8.209, 2.236, 12.467], [6.095, 8.578, 12.978], [4.768, 8.813, 18.298], [8.975, 10.098, 14.149], [0.507, 6.116, 13.197], [2.279, 7.275, 17.941], [0.119, 8.973, 10.22], [2.337, 9.787, 15.011], [4.171, 5.04, 19.189], [9.789, 4.999, 16.181], [6.493, 9.194, 15.424]]}, "structure_after_r2SCAN": {"cell_angstrom": [10.5, 10.5, 29.0], "elements": "O Si Si Si O O O Si O O O Si Si O Si O Si Si Si O Si O O Si O O O Si Si O O O O O Si O O Si O O Si O O O O Si O O Si O O O O Si O Si O O O Si Si O O Si O O O O O O O O Hf O O Hf O O O O Hf O O Hf Hf O Hf O O O Hf O Hf O O O O O Hf O Hf O O O Hf O O Hf O O Hf Hf O O Hf O O O O Hf Hf O O O O Hf O Hf O O Hf O O O Hf O O O Hf O Hf O O Hf Sr O O Sr Sr O O O O B B B O B O O O Sr", "tags": "111000111110010001101110010110011100010110000011001010110000011100100001212122111212211222111112212121112212111121222211221111222212112222221121111111111111111111", "positions_angstrom": [[3.402, 3.195, 12.27], [4.446, 4.223, 11.548], [6.427, 7.316, 9.211], [1.159, 3.825, 5.99], [6.919, 7.622, 6.006], [6.469, 1.469, 6.227], [10.434, 4.086, 9.897], [10.3, 4.281, 11.482], [9.651, 0.155, 12.906], [7.704, 0.229, 11.01], [3.6, 8.173, 12.852], [8.874, 3.632, 6.315], [10.361, 4.846, 8.49], [4.604, 10.527, 13.813], [3.841, 4.795, 5.794], [1.033, 4.197, 7.576], [7.846, 0.888, 6.904], [7.056, 1.146, 9.813], [4.738, 9.916, 9.844], [4.77, 3.497, 5.395], [7.486, 3.426, 11.563], [10.011, 1.263, 10.492], [4.074, 5.63, 12.339], [8.081, 8.376, 6.889], [1.217, 0.791, 8.226], [0.556, 5.62, 11.925], [1.856, 8.238, 7.407], [3.434, 6.654, 13.42], [0.976, 0.829, 9.839], [8.982, 2.022, 6.609], [10.392, 9.069, 8.859], [5.997, 3.902, 12.001], [5.527, 8.533, 9.858], [8.687, 4.537, 11.741], [2.26, 1.358, 7.124], [3.602, 4.779, 7.393], [3.718, 9.927, 8.617], [8.951, 0.992, 11.72], [2.317, 4.683, 5.201], [7.345, 2.722, 10.109], [3.158, 0.597, 14.302], [7.567, 8.204, 8.449], [1.594, 2.268, 5.975], [10.159, 4.002, 5.364], [4.715, 6.122, 5.472], [6.066, 3.047, 6.278], [9.194, 8.925, 14.416], [5.503, 0.838, 9.68], [0.318, 7.854, 7.883], [0.245, 6.421, 8.656], [10.064, 8.264, 11.154], [8.157, 9.908, 6.348], [2.167, 1.03, 13.046], [4.162, 3.597, 8.335], [0.637, 3.103, 12.272], [4.789, 9.314, 12.682], [7.372, 3.883, 5.753], [3.384, 2.216, 7.936], [7.768, 0.681, 8.49], [3.17, 9.232, 7.241], [5.41, 7.195, 6.482], [4.19, 4.067, 9.933], [6.924, 6.365, 10.349], [2.069, 2.322, 12.039], [5.585, 6.609, 7.997], [2.811, 0.039, 6.347], [2.067, 1.819, 10.505], [9.612, 7.793, 6.762], [8.996, 4.578, 7.638], [4.389, 8.449, 6.55], [5.712, 3.369, 7.85], [4.193, 10.041, 11.358], [4.486, 10.676, 23.411], [3.974, 2.223, 18.011], [5.959, 10.677, 22.026], [3.216, 0.41, 19.773], [3.194, 8.933, 23.783], [8.479, 7.175, 21.832], [9.122, 2.742, 18.216], [10.283, 8.494, 20.078], [5.922, 1.764, 18.683], [8.482, 3.676, 21.833], [9.628, 7.301, 18.006], [4.486, 3.676, 23.414], [7.071, 5.429, 22.317], [7.566, 7.284, 16.082], [10.566, 4.022, 17.585], [5.954, 7.177, 22.024], [0.387, 1.926, 23.834], [0.387, 8.928, 23.836], [0.679, 8.869, 18.386], [0.35, 2.226, 16.482], [2.281, 1.833, 17.02], [7.272, 1.943, 20.199], [2.053, 5.418, 20.232], [3.233, 10.677, 21.825], [5.634, 8.925, 23.839], [2.376, 8.975, 20.095], [9.738, 3.676, 23.414], [6.606, 3.638, 18.347], [1.82, 5.431, 22.312], [1.959, 1.953, 20.137], [1.797, 6.616, 13.606], [4.568, 1.99, 20.283], [1.824, 1.928, 22.31], [0.702, 7.18, 22.021], [9.935, 4.856, 19.369], [7.074, 1.926, 22.319], [7.073, 0.825, 17.291], [3.256, 1.824, 15.304], [8.116, 3.699, 19.682], [9.502, 7.156, 15.875], [5.958, 3.677, 22.027], [1.998, 3.708, 17.932], [1.823, 8.929, 22.309], [0.708, 10.678, 22.02], [0.385, 5.428, 23.836], [5.632, 5.428, 23.84], [8.599, 0.648, 15.004], [3.28, 3.615, 19.664], [9.736, 7.177, 23.413], [8.484, 10.67, 21.833], [2.101, 10.548, 17.965], [0.817, 8.169, 16.193], [9.83, 10.145, 17.704], [2.824, 8.114, 16.114], [3.231, 3.679, 21.83], [9.741, 10.674, 23.413], [8.445, 5.429, 23.787], [8.447, 1.929, 23.788], [3.314, 6.925, 19.71], [3.191, 5.433, 23.783], [4.977, 10.238, 18.843], [7.541, 5.673, 20.04], [7.072, 8.927, 22.317], [3.227, 7.186, 21.827], [0.706, 3.679, 22.021], [3.195, 1.93, 23.782], [4.483, 7.179, 23.412], [5.635, 1.926, 23.839], [9.39, 6.732, 19.889], [4.594, 8.89, 16.885], [8.445, 8.926, 23.79], [9.017, 1.151, 16.933], [8.073, 7.316, 12.168], [9.954, 6.513, 13.845], [5.063, 7.876, 18.984], [1.031, 9.059, 12.972], [6.197, 5.98, 17.746], [3.849, 6.727, 14.995], [1.197, 9.873, 10.572], [8.211, 2.251, 12.451], [6.221, 8.728, 12.99], [4.896, 9.004, 18.238], [9.128, 10.238, 14.164], [0.55, 6.185, 13.172], [2.405, 7.458, 17.982], [0.144, 8.975, 10.217], [2.452, 9.802, 14.972], [4.368, 5.263, 19.211], [9.978, 5.243, 16.245], [6.629, 9.44, 15.432]]}, "run_times": ["melt and quench of 2 cells with the learned potential PET-MAD, 64 runs (162 atoms): 2,868 to 6,389 s each on 4 vCPUs (AMD EPYC).", "r²SCAN relaxation, 128 runs (162 atoms): 114 to 1,656 s each on 16 vCPUs (AMD EPYC, Intel Xeon).", "HSE06 single point, 4 runs (162 atoms): 556 to 766 s each on 16 vCPUs (AMD EPYC, Intel Xeon)."]}